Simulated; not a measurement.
{"formula": "La5Y3Te8", "space_group": "R-3m", "property": "relaxed structure and formation energy", "method": {"name": "r²SCAN+rVV10", "program": "dft"}, "notes": ["A learned potential took the relaxation's first steps, and DFT finished it. No distortion of lower symmetry was looked for, except any that an order of spins or orbitals brings, so the crystal may be unstable against one.", "The values with spin–orbit coupling rest on a further run, with no atom moved. All the others leave it out.", "The hull is built from a list of measured and predicted phases of these elements, in the same method. Most of those were relaxed by a learned potential and then loosely by DFT, which in a few left the potential's cell as it was.", "In our tests the cohesive energies of 22 transition metals missed by 0.4 eV per atom on average, and a compound carries its elements' errors in proportion.", "The states at the Fermi level are averaged over about 0.1 eV.", "A label such as La1 counts that element's sites, in the structure's order.", "The formation energy is relative to double hcp La, hcp Y (ferromagnetic in r²SCAN+rVV10, unlike the real metal; the moments lower that metal by about 40 meV per Y atom) and trigonal Te.", "Our list of phases has no other structure of this formula, so none was compared."], "values": {"formation_energy_eV_per_atom": -1.729, "energy_above_hull_meV_per_atom": 14, "cohesive_energy_eV_per_atom": 5.12, "band_gap_eV": 0.0, "states_at_fermi_level_per_eV_per_atom": 0.63, "unenhanced_sommerfeld_coefficient_mJ_per_K2_per_mol_of_atoms": 1.48, "density_g_per_cm3": 6.45, "volume_Å3_per_atom": 31.89, "magnetic_order": "none", "formation_energy_with_spin_orbit_eV_per_atom": -1.721, "band_gap_with_spin_orbit_eV": 0.0, "states_at_fermi_level_with_spin_orbit_per_eV_per_atom": 0.62, "dimensions_of_bonding": 3, "is_polar": false, "nearest_neighbours_Å": {"Y–Te": 3.1, "La–Te": 3.17}, "neighbours": {"La1": "6 Te at 3.17 Å [LaTe₆ octahedron]", "La2": "6 Te at 3.17 Å [LaTe₆ octahedron, angles 87 to 93°]", "La3": "6 Te at 3.25 Å [LaTe₆ octahedron]", "Y": "6 Te at 3.10 Å [YTe₆ octahedron]", "Te1": "3 Y at 3.10 Å and 3 La at 3.25 Å", "Te2": "2 Y at 3.10 Å and 4 La (2 at 3.17 and 2 at 3.25 Å)"}, "lowest_mixture_of_other_formulas": [{"formula": "LaTe", "space_group": "Fm-3m", "share_of_atoms": 0.625, "formation_energy_eV_per_atom": -1.842, "structure_is_from": "the Materials Project"}, {"formula": "YTe", "space_group": "P6_3/mmc", "share_of_atoms": 0.375, "formation_energy_eV_per_atom": -1.578, "structure_is_by_analogy": true}], "energy_above_that_mixture_meV_per_atom": 14}, "structure": {"cell": {"a": 8.942, "c": 22.105}, "sites": [["La", "3a", 0, 0, 0], ["La", "3b", 0, 0, 0.5], ["La", "9d", 0.5, 0, 0.5], ["Y", "9e", 0.5, 0, 0], ["Te", "6c", 0, 0, 0.2557], ["Te", "18h", 0.1627, 0.8373, 0.5873]], "relaxed_in": "r²SCAN+rVV10", "before_relaxation": {"source": "a calculated one from the Alexandria database", "space_group": "R-3m", "cell": {"a": 8.983, "c": 22.161}, "sites": [["La", "3a", 0, 0, 0], ["La", "3b", 0, 0, 0.5], ["La", "9d", 0.5, 0, 0.5], ["Y", "9e", 0.5, 0, 0], ["Te", "6c", 0, 0, 0.2554], ["Te", "18h", 0.1629, 0.8371, 0.587]]}}, "notes_on_the_results": {"notes": ["Through their 6 Te, La1 and La2 each share edges with 6 La and 6 Y, and corners with 6 La (La–Te–La 176°). Through its 6 Te, La3 shares edges with 8 La and 4 Y, and corners with 6 Y. Through its 6 Te, Y shares edges with 8 La and 4 Y, and corners with 6 La.", "The YTe in the mixture lies 35 meV per atom below a measured form, which is in space group Fm-3m (COD 9008769).", "The relaxed crystal is itself among the listed phases, one from Alexandria.", "No lower state came from starting with parallel or opposed spins."], "on_the_method": {"known_error": "On compounds with a large volume per atom in our tests, it missed measured formation enthalpies by 0.06 eV per atom and volumes by 1.7% on average. Its competing phases and elements may have used any of our builds. Put on one zero, their energies agreed within 0.13 meV per atom in nine of ten, but about one magnetic run in fifty ended in another state."}}, "run_times": {"relaxation_and_ground_state": ["The learned potential PET-MAD, first guess at the structure, which DFT may not use (16 atoms): 18 s on 4 vCPUs (AMD EPYC).", "r²SCAN+rVV10 single point, 2 runs (16 atoms): 20 s (4×4×4 k-mesh, light settings) and 37 s (3×3×3 k-mesh, spin-polarised) on 4 vCPUs (Intel Xeon).", "r²SCAN+rVV10 single point, 9 runs (16 atoms): from 8 s to 14 s (both of those: 4×4×4 k-mesh, spin-polarised, light settings) on 16 vCPUs (AMD EPYC), summing to 1.7 min.", "r²SCAN+rVV10 relaxation (16 atoms, 80 k-points, 6 steps): 17 s on 16 vCPUs (AMD EPYC).", "r²SCAN+rVV10 single point with band energies (16 atoms, 108 k-points, bands at 60 k-points): 14 s on 16 vCPUs (AMD EPYC).", "r²SCAN+rVV10 single point with density of states (16 atoms, 50 k-points, 400-point k-mesh for the density of states): 14 s on 16 vCPUs (AMD EPYC).", "r²SCAN+rVV10+SOC single point with density of states (16 atoms, 50 k-points, 400-point k-mesh for the density of states): 38 s on 16 vCPUs (AMD EPYC).", "Together these used 54 vCPU-minutes."]}}